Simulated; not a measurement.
{"formula": "Tl3WF6", "space_group": "C2/m", "property": "band gap", "method": {"name": "HSE06, without phonons or spin–orbit coupling", "program": "dft", "known_error": "In our one test on a magnet of a 4d or 5d metal HSE06's gap was about 2 eV wider than the measured one, and in 44 magnetic insulators of 3d metals it missed by 0.7 eV on average."}, "notes": ["The least direct gap is taken within one spin.", "Spin–orbit coupling, which is left out, may narrow this gap.", "In our tests on 202 insulators with thallium, it took 0.15 eV off the gap in the median, and up to 1.0.", "HSE06's band edges were sought on its k-mesh, at points where the ground state's bands lie at or near their edges, and where its own levels pointed to a narrower gap. So a place that symmetry doesn't fix is usually taken from those bands, and is only rough.", "An atomic sphere holds only a third to three quarters of a 4d or 5d ion's spin.", "Coordinates of k are in the reciprocal axes of the conventional cell.", "The remaining notes are on the crystal's structure and ground state.", "The gap in r²SCAN+U may be too narrow, but a U on Mo or W can also open a gap in a crystal that is really a metal.", "The magnetic orders were compared without spin–orbit coupling, which is strong on W, and can change which is lowest.", "r²SCAN+U can choose the wrong magnetic order, or give one to a crystal that really has none."], "caution": "The crystal's structure or ground state is in some doubt; see the notes after the results.", "values": {"band_gap_eV": 1.42, "gap_type": "indirect", "valence_top_at": "zone-boundary point k = (1, 0, 0)", "conduction_bottom_at": "near k = (0.75, 0.28, 0.22)", "least_direct_gap_eV": 1.46, "least_direct_gap_at": "near k = (0.75, 0.28, 0.22)", "band_gap_with_spin_orbit_eV": null, "sizes_of_the_largest_moments_within_atomic_spheres_μB": {"W": 1.48}}, "structure": {"cell": {"a": 10.854, "b": 6.131, "c": 6.82, "beta": 122.01}, "sites": [["Tl", "2a", 0, 0, 0], ["Tl", "4i", 0.2411, 0, 0.7274], ["W", "2d", 0, 0.5, 0.5], ["F", "4i", 0.295, 0, 0.2008], ["F", "8j", 0.0757, 0.2673, 0.3663]], "relaxed_in": "r²SCAN+U (U = 3 eV on W)", "starting_structure": "a calculated one from the Alexandria database"}, "ground_state": {"method": "r²SCAN+U", "program": "dft", "energy_above_hull_meV_per_atom": 26, "band_gap_eV": 1.7, "band_gap_with_spin_orbit_eV": 1.51, "magnetic_order": "ferromagnetic", "kind_of_order_is_decided_in_this_method": false}, "notes_on_the_results": {"notes": ["Both edges belong to the majority spin.", "HSE06 with spin–orbit coupling isn't set up here for magnets. The change that the coupling makes in r²SCAN+U would leave a gap of 1.22 eV, but what it does to this partly filled shell there needn't hold in HSE06.", "The remaining notes are on the crystal's structure and ground state.", "The lowest calculated mixture of competing phases rests on the fitted energy of W, with which that metal's compounds are usually off by 0.1 eV for each of its atoms, and seldom by over 0.3. Alloys and other metal-rich compounds of W are left out in r²SCAN+U, and one of them might lower the mixture.", "The magnetic order is undecided, since the lowest states are too close to rank with confidence.", "The gap depends on the order: in r²SCAN+U and on the same k-points, another state, with opposed spins and no net moment, has a gap that is 0.15 eV wider."]}, "run_times": {"this_property": ["HSE06 single point with band energies (10 atoms, 36 k-points, bands at 4 k-points, spin-polarised): 26 s on 16 vCPUs (Intel Xeon).", "PBEsol+U single point (10 atoms, 16 k-points, spin-polarised): 6 s on 4 vCPUs (Intel Xeon).", "HSE06 single point (10 atoms, 36 k-points, spin-polarised): 21 s on 16 vCPUs (Intel Xeon).", "Together these used 13 vCPU-minutes."]}}